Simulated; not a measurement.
{"formula": "Bi3O4Cl", "space_group": "C2/c", "property": "the gap in a hybrid made for molecules, with unscreened exchange at long range", "method": {"name": "a long-range corrected hybrid, starting from the crystal as relaxed in r²SCAN", "program": "dft", "settings": {"hybrid": "CAM-B3LYP"}, "run_in": "CAM-B3LYP", "as_run": ["The DFT code calculated the crystal as relaxed in r²SCAN, with no atom moved, in CAM-B3LYP, which has 19% exact exchange at short range and 65% at long range, with parameters fitted to molecules."], "in_general": "CAM-B3LYP (Yanai et al., 2004) and LC-ωPBE (Vydrov and Scuseria, 2006) lack a crystal's screening. Spin–orbit coupling and zero-point motion are left out. Allowing for those, in our tests CAM-B3LYP's gaps were 1 to 3 eV too wide in semiconductors and main-group oxides, and LC-ωPBE's 4 to 5, reaching 5 and 7 with partly filled d shells. CAM-B3LYP was within about 1 eV in alkali halides and alkaline-earth fluorides. The DFT code gives the levels and the moments. Our own scripts find the band edges, taking levels between the k-mesh's points from a like hybrid of shorter range.", "caveats": ["Spin–orbit coupling, which is left out, may narrow this gap. In our tests on 266 insulators with bismuth, pooled over methods from PBE and r²SCAN to hybrids and G₀W₀, it took 0.45 eV off the gap in the median, and up to 1.7."]}, "notes": ["The DFT code calculated the crystal as relaxed in r²SCAN, with no atom moved, in CAM-B3LYP, which has 19% exact exchange at short range and 65% at long range, with parameters fitted to molecules."], "values": {"band_gap_by_CAM-B3LYP_in_eV": 6.49}, "structure": {"cell": {"a": 19.452, "b": 5.692, "c": 5.73, "beta": 105.69}, "sites": [["Bi", "4e", 0, 0.704, 0.25], ["Bi", "8f", 0.1455, 0.2051, 0.4365], ["O", "8f", 0.0648, 0.4312, 0.4829], ["O", "8f", 0.0927, 0.039, 0.1082], ["Cl", "4c", 0.25, 0.25, 0]], "relaxed_in": "r²SCAN", "starting_structure": "a measured one from the Crystallography Open Database"}, "notes_on_the_results": {"notes": ["Band gap (CAM-B3LYP): 6.49 eV, direct, at the zone-boundary point k = (1, 0, 0). Spin–orbit coupling, which is left out, may narrow this gap. In our tests on 266 insulators with bismuth, pooled over methods from PBE and r²SCAN to hybrids and G₀W₀, it took 0.45 eV off the gap in the median, and up to 1.7. r²SCAN's own gap is 3.00 eV, from the zone-boundary point k = (0.5, 0.5, 0) to the zone-boundary point k = (1, 0, 0), and its least direct gap is 3.08 eV. Here k is in the reciprocal axes of the conventional cell."]}, "run_times": {"this_calculation": ["CAM-B3LYP single point (16 atoms, 20 k-points): 33 s on 16 vCPUs (AMD EPYC).", "The DFT code, double-range-separated hybrid single point with band energies (16 atoms, 20 k-points, bands at 5 k-points): 68 s on 16 vCPUs (AMD EPYC).", "Together these used 27 vCPU-minutes."]}}